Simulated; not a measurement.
{"formula": "MoCrIr6", "space_group": "P4/mmm", "property": "Bader charges", "method": {"name": "r²SCAN, with Bader's analysis of the density", "program": "our DFT code", "known_error": "In our tests on over 100 crystals, our DFT code's and VASP's mean charges of an element differed by 0.01 e in the median, and by about 0.3 e at most, in perchlorates, where our DFT code's match a calculation with all the electrons."}, "notes": ["A Bader charge is not an oxidation state: in a salt it's usually smaller, and in an alloy it also counts how the atoms share the space.", "Our own script averages the atoms' charges, and gives any maximum of the density on a bond between two like atoms of a non-metal or metalloid to those atoms.", "Electrons between the atoms, as in an electride, count as an atom's unless the density has a maximum there.", "The values leave out spin–orbit coupling.", "The remaining notes are on the crystal's structure and ground state.", "r²SCAN puts the magnetic metals Cr, Fe and Co too low in energy beside many of their compounds, so one that has been made can seem unstable, most of all where that element is among its competing phases.", "r²SCAN can give a metal moments that are too large, or that the real one lacks, and can choose the wrong order."], "values": {"mean_charges_e": {"Mo": 1.23, "Cr": 1.15, "Ir": -0.4}, "mean_basin_volumes_Å3": {"Mo": 11.4, "Cr": 8.9, "Ir": 15.5}}, "structure": {"cell": {"a": 5.429, "c": 3.841}, "sites": [["Mo", "1a", 0, 0, 0], ["Cr", "1c", 0.5, 0.5, 0], ["Ir", "2f", 0, 0.5, 0], ["Ir", "4k", 0.2498, 0.2498, 0.5]], "relaxed_in": "r²SCAN", "starting_structure": "a calculated one from the Alexandria database"}, "ground_state": {"method": "r²SCAN", "program": "our DFT code", "energy_above_hull_meV_per_atom": 9, "magnetic_order": "ferromagnetic"}, "run_times": {"this_property": ["Our DFT code, r²SCAN single point with Bader charges (8 atoms, 784 k-points, spin-polarised): 1.7 min on 4 vCPUs (Intel Xeon)."]}}